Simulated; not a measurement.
{"formula": "V3Cr3Mn2", "space_group": "Pmmm", "property": "electric field gradients and quadrupole couplings", "method": {"name": "r²SCAN", "program": "dft", "known_error": "In our tests on 74 crystals, none a known magnet or with a U, 83 quadrupole couplings lay typically 10% from the measured ones, but small ones can be far off, and in four salts with nearly degenerate d orbitals Fe's Mössbauer splittings were mostly 1.6 to 3 times too large."}, "notes": ["The gradients are for atoms at rest. Vzz is the tensor's principal value of largest size. A coupling is the size of eQVzz/h, for the isotope's tabulated quadrupole moment Q (Stone, IAEA, INDC(NDS)-0833, 2021). A site's number counts its element's sites in the structure's order.", "The gradients are those of the magnetic state, whose order, uneven filling of the orbitals or slight distortion can give a site a gradient or an asymmetry that the structure's symmetry forbids. Where it makes a site's atoms differ, the largest is given. An NQR line leaves out the hyperfine field of that order, which would split it.", "The remaining notes are on the crystal's structure and ground state.", "r²SCAN puts the magnetic metals Cr, Fe and Co too low in energy beside many of their compounds, so one that has been made can seem unstable, most of all where that element is among its competing phases.", "r²SCAN can give a metal moments that are too large, or that the real one lacks, and can choose the wrong order.", "r²SCAN's large moments on V or Cr made several metals' volumes over 5% too large in our tests."], "caution": "Some of these results are doubtful; see the notes after them.", "structure": {"cell": {"a": 4.17, "b": 4.187, "c": 5.94}, "sites": [["V", "1a", 0, 0, 0], ["V", "1c", 0, 0, 0.5], ["V", "1f", 0.5, 0.5, 0], ["Cr", "1h", 0.5, 0.5, 0.5], ["Cr", "2r", 0, 0.5, 0.2508], ["Mn", "2s", 0.5, 0, 0.2495]], "relaxed_in": "r²SCAN", "starting_structure": "a calculated one from the Alexandria database"}, "values": {"sites": {"V1": {"Vzz_1e21_V_per_m2": 0.1, "asymmetry": 0.53, "Vzz_axis": "along a", "isotope": "51V", "quadrupole_coupling_size_MHz": 0.125, "highest_NQR_line_MHz": 0.026}, "V2": {"Vzz_1e21_V_per_m2": -0.96, "asymmetry": 0.28, "Vzz_axis": "along c", "isotope": "51V", "quadrupole_coupling_size_MHz": 1.2, "highest_NQR_line_MHz": 0.255}, "V3": {"Vzz_1e21_V_per_m2": 0.92, "asymmetry": 0.32, "Vzz_axis": "along c", "isotope": "51V", "quadrupole_coupling_size_MHz": 1.16, "highest_NQR_line_MHz": 0.245}, "Cr1": {"Vzz_1e21_V_per_m2": -0.45, "asymmetry": 0.32, "isotope": "53Cr", "quadrupole_coupling_size_MHz": 1.63, "highest_NQR_line_MHz": 0.827}, "Cr2": {"Vzz_1e21_V_per_m2": -1.52, "asymmetry": 0.19, "isotope": "53Cr", "quadrupole_coupling_size_MHz": 5.52, "highest_NQR_line_MHz": 2.78}, "Mn": {"Vzz_1e21_V_per_m2": 1.65, "asymmetry": 0.47, "isotope": "55Mn", "quadrupole_coupling_size_MHz": 13.2, "highest_NQR_line_MHz": 3.81}}}, "ground_state": {"method": "r²SCAN", "program": "dft", "energy_above_hull_meV_per_atom": 21, "magnetic_order": "ferrimagnetic"}, "notes_on_the_results": {"notes": ["At V1, a coarser mesh of k-points changes the gradient by 6%.", "By Löwdin's projections, V1's d orbitals hold 3.92 electrons, and dxy + dx²−y² − (dxz + dyz)/2 − dz² is +0.05, with z along the axis of Vzz; V2's d orbitals hold 3.95 electrons, and dxy + dx²−y² − (dxz + dyz)/2 − dz² is +0.01, with z along the axis of Vzz; V3's d orbitals hold 3.94 electrons, and dxy + dx²−y² − (dxz + dyz)/2 − dz² is −0.01, with z along the axis of Vzz. These counts move charge from anions to cations, so they compare only between sites with like neighbours, and to about 0.03 electron. A positive imbalance makes Vzz more positive, but uneven p orbitals, which aren't counted, often outweigh it.", "At Cr1, Cr2 and Mn, a coarser mesh of k-points may change the gradient by up to a quarter, or by 0.04 × 10²¹ V/m² where it is small."]}, "run_times": {"this_property": ["r²SCAN single point with electric field gradients, 2 runs (8 atoms, spin-polarised): 61 s (1,760 k-points) and 2.2 min (3,640 k-points) on 16 vCPUs (AMD EPYC).", "r²SCAN single point (8 atoms, 840 k-points, spin-polarised): 38 s on 16 vCPUs (AMD EPYC).", "Together these used 61 vCPU-minutes."]}}